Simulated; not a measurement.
{"property": "core-level binding energies and their shifts (XPS)", "molecule": "Te(SiMe3)2", "molecule_name": "bis(trimethylsilyl)tellurium", "structure_from": "One conformer of a single free molecule, which r²SCAN+rVV10 in our DFT code relaxed from the learned potential OrbMol's. Some such vapours are largely dimers, and some of these compounds may never have been made.", "series": ["Core levels of compounds of Te, as free molecules, changing the ligands"], "definition": "A binding energy is the energy that takes one electron out of that atom's core shell, with the other electrons relaxed and the nuclei held, as in the main line of an X-ray photoelectron spectrum (XPS). It counts from the vacuum level. A shift is this line less the other, so that a positive one is a higher binding energy. Its initial-state part is the change in the depth of the shell's Kohn–Sham level without a hole, and its final-state part is the rest, which is negative where the hole is better screened. Satellites, multiplets and vibrations are left out.", "method": "Plane-wave PAW DFT in VASP 6.6.1, in r²SCAN, HSE06, RPBE and PBEsol, all on that one structure, with a cutoff of 450 eV, real-space projectors, Gaussian smearing of 0.05 eV and a cube 19 Å wide, with the Coulomb kernel cut off. The PAW files are Te, C, Si_GW and H. Each energy is the difference of two self-consistent total energies, with and without the hole (ΔSCF). The hole is spherical and has no spin, and the rest of the core is frozen. The runs have no spin. The electron leaves the molecule. With a hole the bands' fillings are held, with few or no empty bands, so VASP's warnings of too few bands and of their order are expected. The energy is minimised until a step gains under 3 meV, or for at most 40 steps (twice, if those still gain over 30), in PBEsol from the ground state's orbitals, and then in each other functional from the last one's. That aims at the state which grows out of the ground state, though where the hole pulls an empty level down, electrons can drift into it. Charges are Bader's, from critic2, and count the hole's own. They're only a rough guide to a shift, since a hole makes its atom's basin swell, and the border between two atoms of one element moves easily.", "scale": "The calculation gives only differences, so each functional is made to match one measured line of each element, which no shift depends on: Te 3d5/2 at 572.62 eV from the Fermi level in NiTe₂ (as given by Shelke et al., 2025), with HSE06 made to match r²SCAN on TeEt2 gas instead; C 1s at 290.84 eV in CH4 gas (as given by Wang and Chong, 2025); Si 2p3/2 at 107.1 eV in SiH4 gas (our estimate from the 107.3 eV that Ozaki et al., 2016 give for Si 2p, which we take for the doublet's centre). ", "known_errors": "Our lab check was on free molecules. r²SCAN missed 90 measured shifts between two gases or two atoms of one by 0.14 eV on average, or 7% of their mean size (HSE06 by 0.16 eV, RPBE by 0.21 eV and PBEsol by 0.17 eV), and by 0.8 at most, and had the right sign in 86 of the 86 of 0.2 eV or more. That met our own marks. It didn't cover all of this molecule's elements. The scale of Te is set in a metallic crystal, and carries over to other materials less well. On such scales r²SCAN's binding energies of gases were off from measurements by -0.1 to +0.1 eV for Sn, -1.2 to -0.3 eV for Ti, -1.1 to -0.3 eV for Cr, +0.3 to +0.4 eV for Fe and +0.2 to +0.9 eV for Co (at most 0.3%), and no other element was tested. A distance between such a line and another element's has that error too, and shifts between like compounds should be surer. On the molecules by which we chose the PAW files, r²SCAN's shifts differed on average from those of all-electron PySCF, whose whole core relaxes, by 0.27 eV for Te (5%; 3 molecules; 0.68 eV in the final-state part alone), 0.05 eV for C (1%; 10 molecules; 0.03 eV in the final-state part alone) and 0.18 eV for Si (7%; 6 molecules; 0.11 eV in the final-state part alone). A line also depends on its structure: bonds 0.02 Å shorter moved one molecule's Hf 4f by 0.22 eV.", "lines": [{"line": "Te 3d5/2", "atom": "Te1", "which_is": "Te bonded to 2 Si", "atoms_like_it_with_itself": 1, "bond_lengths_ang": {"Si": [2.52, 2.52]}, "binding_energy_eV": {"r²SCAN": 578.44, "HSE06": 578.47, "RPBE": 578.27, "PBEsol": 578.29}, "shifts": [{"from": "free TeEt2's Te bonded to 2 C", "eV": {"r²SCAN": -0.87, "HSE06": -0.84, "RPBE": -0.87, "PBEsol": -0.86}, "initial-state_part_in_r²SCAN_eV": -0.48, "final-state_part_in_r²SCAN_eV": -0.39}], "in_r²SCAN": {"bader_charge_without_and_with_the_hole_e": [-0.92, -0.55]}}, {"line": "C 1s", "atom": "C2", "which_is": "C bonded to 3 H and Si", "atoms_like_it_with_itself": 6, "bond_lengths_ang": {"H": [1.09, 1.09, 1.09], "Si": [1.87]}, "binding_energy_eV": {"r²SCAN": 289.74, "HSE06": 289.75, "RPBE": 289.69, "PBEsol": 289.78}, "shifts": [{"from": "free CH4's C bonded to 4 H", "eV": {"r²SCAN": -1.1, "HSE06": -1.09, "RPBE": -1.15, "PBEsol": -1.06}, "initial-state_part_in_r²SCAN_eV": 0.02, "final-state_part_in_r²SCAN_eV": -1.12}], "in_r²SCAN": {"bader_charge_without_and_with_the_hole_e": [-0.67, -1.37], "range_of_the_like_atoms'_initial-state_shifts_from_this_one_eV": [-0.02, 0.09]}}, {"line": "Si 2p3/2", "atom": "Si3", "which_is": "Si bonded to 3 C and Te", "atoms_like_it_with_itself": 2, "bond_lengths_ang": {"C": [1.87, 1.87, 1.87], "Te": [2.52]}, "binding_energy_eV": {"r²SCAN": 105.9, "HSE06": 105.93, "RPBE": 105.79, "PBEsol": 105.92}, "shifts": [{"from": "free SiH4's Si bonded to 4 H", "eV": {"r²SCAN": -1.2, "HSE06": -1.17, "RPBE": -1.31, "PBEsol": -1.18}, "initial-state_part_in_r²SCAN_eV": -0.02, "final-state_part_in_r²SCAN_eV": -1.18}], "in_r²SCAN": {"bader_charge_without_and_with_the_hole_e": [2.49, 1.34]}}], "agreement_of_the_functionals": {"shifts_whose_sign_they_agree_on": 3, "shifts_whose_sign_they_disagree_on": 0, "their_mean_span": "0.09 eV, or 8% of the shifts' mean size"}, "structure": {"about": "In Å. The atoms with lines are numbered.", "atoms": ["Te1 0.00 0.00 0.00", "C2 1.64 -1.64 -2.63", "Si3 -0.06 -0.90 -2.35", "C -3.47 0.62 -0.95", "Si -2.03 1.48 -0.11", "C -1.64 3.07 -1.01", "C -2.47 1.86 1.66", "H -3.27 0.41 -2.00", "H -3.70 -0.33 -0.45", "H -4.36 1.26 -0.89", "H -2.52 3.72 -1.02", "H -1.35 2.89 -2.05", "H -0.83 3.61 -0.52", "H -1.63 2.33 2.18", "H -2.73 0.95 2.21", "H -3.32 2.54 1.71", "C -1.36 -2.24 -2.52", "C -0.38 0.45 -3.60", "H -2.36 -1.86 -2.32", "H -1.16 -3.05 -1.82", "H -1.34 -2.65 -3.53", "H -1.37 0.88 -3.49", "H 0.35 1.26 -3.51", "H -0.31 0.04 -4.61", "H 1.86 -2.41 -1.90", "H 1.68 -2.10 -3.63", "H 2.41 -0.88 -2.57"]}, "run_times": ["the ground state of a molecule in VASP, in PBEsol and then RPBE and then r²SCAN and then HSE06 (27 atoms): 441 s on 16 vCPUs (AMD EPYC).", "a core hole of a molecule in VASP, in PBEsol and then RPBE and then r²SCAN and then HSE06, 3 runs (27 atoms): 295 to 333 s each on 16 vCPUs (AMD EPYC)."]}